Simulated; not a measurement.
{"formula": "Ca2P2S6", "space_group": "P2_1/c", "property": "surface energy and band edges", "of": {"face": "(0 1 1)", "termination": "CaS, with 4 S at 0.69 Å beneath it as cut"}, "method": {"name": "r²SCAN on a slab, with HSE06 for the band edges that are marked so", "program": "dft", "known_error": "In our tests on ten faces, ionisation energies were on average 0.4 eV off in HSE06 and 0.8 in r²SCAN, and up to 1.1 and 1.7 too low (MgO), and seven faces' affinities 0.3 and 0.4 eV off on average, and up to 0.9 and 1.2; the surface energy is untested."}, "notes": ["The cut breaks 10.3 Ca–S (2.94 to 3.20 Å) bonds per nm², for the two new faces together.", "The slab is bare and stoichiometric. A learned potential (PET-OMat) chose its cut and starting positions, from which r²SCAN relaxed it, with its middle held. A reconstruction may have been missed.", "The remaining notes are on the crystal's structure and ground state.", "The gap in r²SCAN is typically 20 to 30% too narrow, by our tests."], "values": {"surface_energy_J_per_m2": 0.26, "ionisation_energy_eV": 6.1, "electron_affinity_eV": 2.58, "ionisation_energy_hse06_eV": 6.51, "electron_affinity_hse06_eV": 2.28, "gap_at_face_eV": 3.52, "tensile_surface_stress_averaged_over_directions_N_per_m": 0.1, "outer_atoms_move_out_from_slab_middle_A": {"Ca": -0.6, "S": 0.06}}, "structure": {"cell": {"a": 6.575, "b": 7.316, "c": 11.135, "beta": 124.07}, "sites": [["Ca", "4e", 0.2134, 0.1193, 0.2525], ["P", "4e", 0.1351, 0.6087, 0.0659], ["S", "4e", 0.0797, 0.1937, 0.9324], ["S", "4e", 0.2748, 0.6933, 0.9531], ["S", "4e", 0.3832, 0.0067, 0.7592]], "relaxed_in": "r²SCAN", "starting_structure": "a calculated one from the Materials Project", "slab": {"atoms": 60, "thickness_A": 17.2, "surface_cell": {"a": 6.58, "b": 11.78, "gamma": 91.6}}}, "ground_state": {"method": "r²SCAN", "program": "dft", "energy_above_hull_meV_per_atom": 0, "magnetic_order": "none"}, "run_times": {"this_property": ["The learned potential PET-OMat, first guess at the structure, which DFT may not use (20 atoms): 8 s on 4 vCPUs (Intel Xeon).", "The learned potential PET-OMat, screening and relaxations of candidate slabs, 4 runs: from 62 s (at most 128 atoms, 1 face) to 5.0 min (at most 128 atoms, 14 faces) on 16 vCPUs, summing to 12 min.", "r²SCAN relaxation in a fixed cell, 6 runs (6 k-points, cell with vacuum): from 25 s (40 atoms, 5 steps) to 33 s (60 atoms, 5 steps) on 16 vCPUs (AMD EPYC), summing to 2.9 min.", "r²SCAN single point, 7 runs (cell with vacuum): from 11 s (40 atoms, 4 k-points) to 37 s (60 atoms, 12 k-points) on 16 vCPUs (AMD EPYC), summing to 2.6 min.", "r²SCAN single point, 5 runs: from 13 s (20 atoms, 30 k-points) to 48 s (40 atoms, 4 k-points, cell with vacuum) on 4 vCPUs (AMD EPYC), summing to 2.3 min.", "r²SCAN single point with band energies, 3 runs (60 atoms, cell with vacuum): from 55 s (6 k-points, bands at 14 k-points) to 85 s (12 k-points, bands at 17 k-points) on 16 vCPUs (AMD EPYC), summing to 3.3 min.", "r²SCAN single point with band energies, 2 runs (20 atoms, bands at 1 k-point): 10 s (12 k-points) and 13 s (24 k-points) on 4 vCPUs (AMD EPYC).", "HSE06 single point with band energies (20 atoms, 12 k-points, bands at 3 k-points): 24 s on 16 vCPUs (Intel Xeon).", "HSE06 single point, 3 runs (40 atoms, 4 k-points, cell with vacuum): 6.6 to 13 min each on 16 vCPUs (AMD EPYC), summing to 31 min.", "Together these used 14 vCPU-hours.", "These runs were for 3 cuts of its faces together."]}}